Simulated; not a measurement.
{"formula": "La2Pt3Zn5", "space_group": "Ibam", "property": "optical response and colour of a metal", "method": {"name": "r²SCAN", "program": "dft", "known_error": "In our tests on 21 metals, its reflectance near 633 nm missed the measured one by 4 percentage points in the median, but by 19 to 28 in copper, TiN and AuAl₂, and in an earlier test by 38 in VN."}, "notes": ["The spectrum is that of independent particles, without local fields or spin–orbit coupling. The free electrons' damping isn't calculated, but taken as 0.1 eV. The transitions between bands are smeared by 0.1 eV, and their lifetimes, which would smooth peaks and dips, are left out.", "A reflectance is a flat surface's at normal incidence, and the colour is that of its mirror reflection in daylight. They and ε are means over polarisations. The film is free-standing and has that mean ε, and the sunlight is AM1.5G. The sphere is far smaller than the wavelength, and a value for a range is a mean over photon energy.", "r²SCAN misplaces the f levels of La, so the transitions from or to them are unreliable.", "The lowest plasmon is taken as the first energy at which ε₁ rises through zero with an ε₂ under 2, or under 5 if that zero is sharp. The strongest peak of energy loss can lie far higher. Over 8 eV ε₁ often grazes zero, so the plasmon can be many eV wide, and another zero could have counted. Its energy hasn't been tested against measurement."], "structure": {"cell": {"a": 10.877, "b": 12.308, "c": 5.728}, "sites": [["La", "8j", 0.2273, 0.3679, 0], ["Pt", "4a", 0, 0, 0.25], ["Pt", "8j", 0.1184, 0.6411, 0], ["Zn", "4b", 0.5, 0, 0.25], ["Zn", "8g", 0, 0.2161, 0.25], ["Zn", "8j", 0.1527, 0.1035, 0]], "relaxed_in": "r²SCAN", "starting_structure": "a calculated one from the Alexandria database"}, "values": {"unscreened_plasma_energy_of_free_electrons_eV": 2.93, "least_unscreened_plasma_energy_over_polarisations_eV": 2.45, "polarisation_of_plasmon_and_onset": "along c", "lowest_plasmon_eV": 13.03, "interband_onset_eV": null, "reflectance_percent": {"450 nm": 49, "550 nm": 57, "633 nm": 62, "650 nm": 62}, "permittivity_at_633_nm": {"ε1": -7.6, "ε2": 16}, "interband_ε2": {"0.5 eV": 100, "0.75 eV": 63, "1 eV": 46, "1.25 eV": 31, "1.5 eV": 24, "2 eV": 15, "3 eV": 10, "5 eV": 7.3}, "plasmonic_quality_−ε1/ε2_at_633_nm": 0.47, "colour_CIELAB": {"L*": 80, "a*": 1, "b*": 9, "C*": 9}, "sunlight_absorbed_by_an_opaque_piece_percent": 37, "daylight_through_a_10_nm_film_percent": 32, "width_of_hyperbolic_range_eV": 0.0, "absorption_of_a_small_sphere_in_water_um2_per_um3": {"400 to 700 nm": 22, "700 to 1350 nm": 4.8}, "mean_interband_ε2_from_800_to_2500_nm": 49}, "ground_state": {"method": "r²SCAN", "program": "dft", "energy_above_hull_meV_per_atom": 36, "magnetic_order": "none"}, "notes_on_the_results": {"notes": ["The free electrons' plasma energy is 2.93 eV (2.4 along a, 3.1 along b and 3.2 along c). The plasmon is given for light polarised along c, where the crystal conducts best. That polarisation's ε₁ first rises through zero at 1.96 eV, but with an ε₂ of 17 that is too damped to count as a plasmon. The lowest zero that is sharp, or has little loss, is the plasmon at 13.03 eV.", "For light polarised along c, the ε₂ of the transitions between bands is already over 1 at 0.3 eV, the lowest energy that is looked at, so no onset is given. A clear window, in which it stays under 1 just above the plasmon, is looked for only where the plasmon lies under 5 eV.", "At 633 nm, by axis, ε is −8.9 + 16i along a, −14 + 16i along b and −0.07 + 17i along c. Depending on the polarisation, it reflects 63% along a, 71% along b and 51% along c, a contrast of 20 points.", "The absorption of a small sphere of it in water has no strong, clear peak between 0.5 and 5 eV, but rises to 67 μm² per μm³ by 5 eV. The sphere's plasmon needs ε₁ near −3.5 and a small ε₂.", "From 3.54 eV to 4.33 eV, ε₁ is negative for one polarisation and positive for another, and that is the widest of several such stretches. But to count as hyperbolic it has to be larger in size than ε₂ in both, and no such range is 0.05 eV wide. Within that stretch it comes nearest at 4.00 eV, where ε is 1.1 + 8.4i along a, −0.05 + 8.1i along b and −2.5 + 9.7i along c."]}, "run_times": {"this_property": ["r²SCAN single point with independent-particle optics (20 atoms, 160 k-points, 80-point k-mesh for the optics, 326 bands, k·p interpolation between the k-points): 2.9 min on 16 vCPUs (Intel Xeon)."]}}